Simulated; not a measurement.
{"formula": "ScInSe2", "space_group": "R3m", "property": "phonon spectrum", "method": {"name": "harmonic phonons by finite displacements in r²SCAN+rVV10", "program": "Our DFT code for the forces and phonopy 4.13 for the interpolation, with our own scripts for the force constants and sums", "known_error": "In our tests of r²SCAN, 11 of 136 crystals with a measured structure had an imaginary mode, and in 7 crystals whose lowest mode was at 20i to 73i cm⁻¹, VASP's lay within 9 cm⁻¹ of it."}, "notes": ["The force constants are from frozen waves at 4 distinct wavevectors, on a superlattice that is at least 7 Å across. The softest waves were calculated again with more k-points.", "The band gap in r²SCAN+rVV10 is too small for Born charges, so the LO–TO splitting is left out near Γ, and the top of each band of modes may be too low. So may the highest frequency, and any gap between the bands may be too wide or not be real.", "The zone's boundary is listed only where a wave doubles the cell.", "In a metal an imaginary mode can depend on the functional: in our test on a compound without moments, one of about 70i cm⁻¹ in r²SCAN was a real 75 in PBEsol.", "The k-points can move a metal's low modes far: in our tests a denser mesh raised one by half in one metal, and made a large imaginary one real in another.", "A negative frequency is an imaginary one.", "Wavevectors q are in the reciprocal axes of the conventional cell."], "caution": "Some of these results are doubtful; see the notes after them.", "values": {"has_imaginary_modes": true, "most_imaginary_frequency_cm-1": -10, "most_imaginary_at": "q = (0, 1/2, 1)", "highest_frequency_cm-1": 301, "optical_frequencies_at_gamma_cm-1": [44, 44, 56, 127, 127, 171, 184, 184, 277], "frequencies_at_zone_boundary_cm-1": {"q = (0, 1/2, 1)": [-10, 43, 57, 95, 100, 125, 129, 137, 171, 179, 197, 268], "q = (1/2, 0, 1/2)": [11, 45, 45, 96, 97, 124, 133, 137, 172, 180, 195, 256], "q = (0, 0, 3/2)": [32, 32, 39, 39, 78, 96, 125, 125, 177, 186, 186, 301]}, "dispersion_cm-1": {"(ζ, 0, 0)": {"ζ = 0": [0, 0, 0, 44, 44, 56, 127, 127, 171, 184, 184, 277], "ζ = 3/8*": [-14, 43, 51, 89, 91, 123, 125, 141, 162, 181, 204, 251], "ζ = 3/4*": [35, 39, 66, 79, 83, 113, 120, 144, 159, 185, 218, 255], "ζ = 9/8*": [33, 35, 52, 65, 71, 89, 124, 131, 167, 185, 199, 284], "ζ = 3/2": [-10, 43, 57, 95, 100, 125, 129, 137, 171, 179, 197, 268]}, "(ζ, ζ, 0)": {"ζ = 0": [0, 0, 0, 44, 44, 56, 127, 127, 171, 184, 184, 277], "ζ = 1/6*": [7, 42, 48, 77, 89, 119, 123, 137, 152, 186, 223, 235], "ζ = 1/4*": [-24, 44, 53, 91, 118, 122, 131, 135, 157, 192, 215, 234], "ζ = 7/24*": [-27, 43, 56, 95, 115, 127, 136, 139, 155, 195, 217, 230], "ζ = 1/3*": [-27, 44, 57, 97, 115, 126, 142, 143, 150, 196, 221, 227], "ζ = 1/2": [-10, 43, 57, 95, 100, 125, 129, 137, 171, 179, 197, 268]}, "(0, 0, ζ)": {"ζ = 0": [0, 0, 0, 44, 44, 56, 127, 127, 171, 184, 184, 277], "ζ = 3/8*": [11, 11, 29, 44, 44, 67, 126, 126, 170, 185, 185, 281], "ζ = 3/4*": [20, 20, 43, 43, 53, 84, 126, 126, 171, 185, 185, 290], "ζ = 9/8*": [28, 28, 41, 41, 71, 94, 125, 125, 175, 186, 186, 298], "ζ = 3/2": [32, 32, 39, 39, 78, 96, 125, 125, 177, 186, 186, 301]}}, "density_of_states": {"bin_width_cm-1": 20, "percent_of_modes": [1, 6, 15, 4, 10, 5, 19, 8, 4, 10, 5, 3, 5, 1, 0, 0], "percent_imaginary": 2.6}, "mean_frequency_cm-1": null, "zero_point_energy_meV_per_atom": null, "vibrational_entropy_J_per_K_mol_atoms": null, "isochoric_heat_capacity_J_per_K_mol_atoms": null}, "structure": {"cell": {"a": 3.869, "c": 23.192}, "sites": [["Sc", "3a", 0, 0, 0], ["In", "3a", 0, 0, 0.168], ["Se", "3a", 0, 0, 0.3999], ["Se", "3a", 0, 0, 0.6007]], "relaxed_in": "r²SCAN+rVV10", "starting_structure": "a calculated one from the Alexandria database"}, "ground_state": {"method": "r²SCAN+rVV10", "program": "our DFT code", "energy_above_hull_meV_per_atom": 46, "magnetic_order": "none"}, "notes_on_the_results": {"notes": ["With so small a gap the electrons are smeared by 0.15 eV, as a metal's are, which can put some of them across it.", "There are imaginary modes at 1 of the 4 wavevectors that were calculated. The lowest calculated mode is 10i cm⁻¹ at q = (0, 1/2, 1). It has 98% of its kinetic energy on In, and moves the atoms mostly along c. In moves furthest. So the crystal, as calculated, would probably distort at 0 K, unless zero-point motion prevents it. Heat can make such a structure stable, which harmonic phonons can't show. The interpolation between the waves goes down to 27i cm⁻¹, which may be its own error.", "The sums over the modes don't count as values, since they need every mode to be real. With every imaginary mode, which is 2.6% of all, taken as a real one of the same size, the sums over the zone give a mean frequency of 124 cm⁻¹, a zero-point energy of 23.1 meV per atom, and at 298 K an entropy of 43.3 and a heat capacity of 24.0 J/(K·mol of atoms).", "It's calculated as a metal, without LO–TO splitting, so if the real crystal has a gap, the top of each band of modes may be too low.", "The dispersion's lines are in the reciprocal axes of the conventional cell, and run from Γ up to the wave that doubles the primitive cell. A point with * is interpolated, which is least sure for the lowest branches, and can make a real mode imaginary. On a superlattice under 10 Å across, a low mode with * can be off by half or more, as one was in our test of HfVGe. A mode with * that lies below the lowest calculated one may be the interpolation's own error. Here the interpolation may well make the lowest modes too soft. Without the LO–TO splitting, its longitudinal modes may be too low at ζ = 0, and any interpolated point is less sure.", "The remaining notes are on the crystal's structure and ground state.", "Another structure of this formula, one built by analogy with a form of TlScSe₂, in space group R-3m, lies 10 meV per atom below the crystal.", "In r²SCAN+rVV10, a gap as narrow as this crystal's is often half the real one, or less."]}, "run_times": {"this_property": ["Our DFT code, r²SCAN+rVV10 single point (4 atoms, 1,936 k-points): 35 s on 4 vCPUs (AMD EPYC).", "Our DFT code, r²SCAN+rVV10 single point, 45 runs: from 14 s (4 atoms, 3,200 k-points) to 3.8 min (8 atoms, 1,600 k-points) on 16 vCPUs, summing to 44 min.", "phonopy, phonon spectrum and thermal properties from given force constants (4 atoms): 2 s on 4 vCPUs (AMD EPYC).", "phonopy, phonon density of states from given force constants (4 atoms): 1 s on 4 vCPUs (AMD EPYC).", "phonopy, phonon dispersion from given force constants (4 atoms): 2 s on 4 vCPUs (AMD EPYC).", "Together these used 12 vCPU-hours."]}}